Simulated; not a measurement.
{"formula": "SnSe2", "space_group": "P6_3mc", "property": "spin–orbit splittings at the band edges", "method": {"name": "r²SCAN with spin–orbit coupling", "program": "dft", "known_error": "In our tests on 11 semiconductors with no atom heavier than tellurium, r²SCAN's split-off energies were typically 5% under the measured ones (in Carrier and Wei, arXiv:cond-mat/0403409), while its gaps are usually too narrow, and its spin splittings have had only one test against measurement (Sakano et al., arXiv:1205.3005)."}, "notes": ["The bands, and so the gap, were made self-consistent with spin–orbit coupling, with no atom moved.", "Coordinates of k are in the reciprocal axes of the conventional cell."], "caution": "The crystal's structure or ground state is in some doubt; see the notes after the results.", "values": {"r²SCAN_gap_without_the_coupling_eV": 0.76, "r²SCAN_gap_with_the_coupling_eV": 0.7, "valence_top_at": "near k = (0.14, 0, 0)", "conduction_bottom_at": "M", "valence_spin_splitting_meV": 1, "conduction_spin_splitting_meV": 0, "conduction_spin_splitting_coefficient_α_eV_Å": 0.16}, "measured": ["Measured on SnSe2 (P-3m1): band gap 1.02 eV.", "Measured on SnSe2 (CdI2 type (C6), P-3m1): band gap 1.0 eV (indirect).", "Measured on SnSe2 (1T layered hexagonal (trigonal), P-3m1): band gap 1.0 eV (optical absorption)."], "structure": {"cell": {"a": 3.825, "c": 12.457}, "sites": [["Sn", "2b", "1/3", "2/3", 0], ["Se", "2a", 0, 0, 0.1267], ["Se", "2b", "1/3", "2/3", 0.3735]], "relaxed_in": "r²SCAN+rVV10", "starting_structure": "a calculated one from the Alexandria database"}, "ground_state": {"method": "r²SCAN+rVV10", "program": "dft", "energy_above_hull_meV_per_atom": 0, "magnetic_order": "none"}, "notes_on_the_results": {"notes": ["Without the coupling, neither edge is a threefold level that lies clear of the other bands, so no split-off energy is given.", "Spins at the valence edge: the band's two branches lie 1.2 meV apart. The edge is a valley away from the k-points at which time reversal makes them meet, so it has no linear coefficient.", "Spins at the conduction edge: the band's two branches lie within 1 meV of each other. Near M they part by 2αk, with a linear coefficient α of 0.16 eV Å along [2 1 0] and next to nothing across it. The spins keep mostly to one axis, along [0 1 0]. Their component along it makes up 99% of their squared length, with each direction of k weighted by its splitting squared. By the same measure, Rashba's pattern makes up 59%. The points that are equivalent to it, or nearly, have other axes, and over them all the share is 50%.", "The remaining notes are on the crystal's structure and ground state.", "At its size, the gap in r²SCAN+rVV10 is typically 20 to 40% too narrow, by our tests, and can be under half the real one."]}, "run_times": {"this_property": ["r²SCAN single point, 2 runs (6 atoms): 4 s (72 k-points) and 6 s (300 k-points) on 4 vCPUs (AMD EPYC).", "r²SCAN single point with band energies, 2 runs (6 atoms, 192 k-points): 10 s (bands at 91 k-points) and 10 s (bands at 15 k-points) on 4 vCPUs (AMD EPYC).", "r²SCAN+SOC single point with band energies (6 atoms, 147 k-points, with a search for the band edges over many further k-points): 14 s on 16 vCPUs (AMD EPYC).", "Together these used 5.7 vCPU-minutes."]}}